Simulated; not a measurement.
{"material": "amorphous B₀.₈La₀.₂O₁.₅ on 4H-SiC", "family": "amorphous insulators on GaN and silicon carbide", "design": {"channel": "4H-SiC", "host": "B", "guest": "La", "share": 0.2, "nitrogen": 0}, "what": "one periodic stack of amorphous B₀.₈La₀.₂O₁.₅ and 4H-SiC(0001), with two interfaces", "formula": "La9B37C120H24O81Si120", "method": "Quenched from the melt with the learned potential PET-MAD, and partly relaxed in r²SCAN with the channel's inner planes held. The barriers use this stack's line-up, HSE06 edges for the channel, and dielectric-dependent PBE0 edges for the vibrating glass. The channel is two mirrored halves, whose backs are capped with hydrogen and face each other across a gap.", "check_against_measurements": {"summary": "Barriers for holes were compared with 18 photoemission values from three groups, mostly of simple oxides on GaN. A change of insulator within one group's values was 0.63 eV off, against 1.03 eV for predicting no change, but among the metal oxides alone it was hardly better than predicting no change. Barriers for electrons failed the same check (1.6 eV off, no better than no change), and oxynitrides, the interface's own dipole and the other properties are unchecked.", "properties": {"barrier for holes": {"bar": "missed, with an error in a change of 0.63 eV, where 0.5 was allowed and predicting no change gives 1.03", "least_change_taken_as_resolved": "0.65 eV"}}, "failed": {"barrier for electrons": "an error in a change of 1.63 eV, against a bar of 0.50 and 1.60 for predicting no change"}}, "known_limit": "Against 12 measured cases on GaN and SiC, ten of this method's conduction edges were within about 0.8 eV, as often high as low. MgO's was about 3 eV too low, and that of an oxide of Al and Ti 1.5 eV too high. So a change in the barrier for electrons between insulators was no better than predicting none.", "caveats": ["By our own rule, a cell is partly crystallised if its cations' strongest Bragg peak is over half a perfect crystal's. Glassy ones have 0.15 to 0.4 of it, and some lie between.", "The hybrid's gaps of these glasses can miss those of real films by about 2 eV either way. Silica's is 9.9 eV against a measured 8.9 (Afanas'ev and Stesmans, 2000), and MgO's barriers on GaN are 2.3 eV for holes and 0.1 for electrons, against a measured 1.2 and 2.8 (Supardan and colleagues, 2019)."], "quench_ps": 13.8, "partly_crystallised": false, "strongest_bragg_peak_of_the_cations": 0.168, "barriers_ev": {"electrons": 2.772, "holes": 2.175}, "r2scan_gap_at_one_k_point_ev": 2.812, "largest_force_left_ev_angstrom": 0.331, "structure_from_learned_potential": {"lattice_angstrom": [[9.228, 5.328, 0.0], [-9.228, 5.328, 0.0], [0.0, 0.0, 47.016]], "sites_fractional": [["Si", 0.9934, 0.4993, 0.5824], ["Si", 0.1617, 0.8346, 0.5839], ["Si", 0.0008, 0.9952, 0.5829], ["Si", 0.1606, 0.3323, 0.5823], ["Si", 0.3351, 0.665, 0.584], ["Si", 0.3307, 0.1686, 0.5822], ["Si", 0.4997, 0.4993, 0.5807], ["Si", 0.6672, 0.8349, 0.5827], ["Si", 0.4963, 0.9981, 0.5835], ["Si", 0.6604, 0.33, 0.5834], ["Si", 0.8316, 0.6611, 0.5803], ["Si", 0.8313, 0.1667, 0.5818], ["C", 0.1668, 0.6674, 0.5716], ["C", 0.3296, 0.9999, 0.5701], ["C", 0.1634, 0.1664, 0.5696], ["C", 0.3303, 0.4982, 0.5697], ["C", 0.4989, 0.8317, 0.5699], ["C", 0.4978, 0.3315, 0.5688], ["C", 0.6669, 0.6682, 0.5692], ["C", 0.8349, 0.0001, 0.57], ["C", 0.6634, 0.1653, 0.5699], ["C", 0.8272, 0.4934, 0.5681], ["C", 0.9976, 0.8301, 0.5685], ["C", 0.9969, 0.335, 0.5691], ["Si", 0.1671, 0.6673, 0.5301], ["Si", 0.3325, 0.9998, 0.5297], ["Si", 0.166, 0.1666, 0.5293], ["Si", 0.3325, 0.4998, 0.5293], ["Si", 0.4996, 0.8329, 0.5296], ["Si", 0.4998, 0.3326, 0.5289], ["Si", 0.6669, 0.6675, 0.529], ["Si", 0.8337, 0.9998, 0.5294], ["Si", 0.666, 0.1667, 0.5295], ["Si", 0.8319, 0.498, 0.5287], ["Si", 0.0, 0.8331, 0.5289], ["Si", 0.9993, 0.3338, 0.5291], ["C", 0.1667, 0.5, 0.516], ["C", 0.3333, 0.8333, 0.516], ["C", 0.1667, 1.0, 0.516], ["C", 0.3333, 0.3333, 0.516], ["C", 0.5, 0.6667, 0.516], ["C", 0.5, 0.1667, 0.516], ["C", 0.6667, 0.5, 0.516], ["C", 0.8333, 0.8333, 0.516], ["C", 0.6667, 1.0, 0.516], ["C", 0.8333, 0.3333, 0.516], ["C", 0.0, 0.6667, 0.516], ["C", 0.0, 0.1667, 0.516], ["Si", 0.1667, 0.5, 0.4758], ["Si", 0.3333, 0.8333, 0.4758], ["Si", 0.1667, 1.0, 0.4758], ["Si", 0.3333, 0.3333, 0.4758], ["Si", 0.5, 0.6667, 0.4758], ["Si", 0.5, 0.1667, 0.4758], ["Si", 0.6667, 0.5, 0.4758], ["Si", 0.8333, 0.8333, 0.4758], ["Si", 0.6667, 1.0, 0.4758], ["Si", 0.8333, 0.3333, 0.4758], ["Si", 0.0, 0.6667, 0.4758], ["Si", 0.0, 0.1667, 0.4758], ["C", 0.1667, 0.6667, 0.4623], ["C", 0.3333, 0.0, 0.4623], ["C", 0.1667, 0.1667, 0.4623], ["C", 0.3333, 0.5, 0.4623], ["C", 0.5, 0.8333, 0.4623], ["C", 0.5, 0.3333, 0.4623], ["C", 0.6667, 0.6667, 0.4623], ["C", 0.8333, 0.0, 0.4623], ["C", 0.6667, 0.1667, 0.4623], ["C", 0.8333, 0.5, 0.4623], ["C", 0.0, 0.8333, 0.4623], ["C", 0.0, 0.3333, 0.4623], ["Si", 0.1667, 0.6667, 0.4222], ["Si", 0.3333, 0.0, 0.4222], ["Si", 0.1667, 0.1667, 0.4222], ["Si", 0.3333, 0.5, 0.4222], ["Si", 0.5, 0.8333, 0.4222], ["Si", 0.5, 0.3333, 0.4222], ["Si", 0.6667, 0.6667, 0.4222], ["Si", 0.8333, 0.0, 0.4222], ["Si", 0.6667, 0.1667, 0.4222], ["Si", 0.8333, 0.5, 0.4222], ["Si", 0.0, 0.8333, 0.4222], ["Si", 0.0, 0.3333, 0.4222], ["C", 1.0, 0.5, 0.4089], ["C", 0.1667, 0.8333, 0.4089], ["C", 0.0, 0.0, 0.4089], ["C", 0.1667, 0.3333, 0.4089], ["C", 0.3333, 0.6667, 0.4089], ["C", 0.3333, 0.1667, 0.4089], ["C", 0.5, 0.5, 0.4089], ["C", 0.6667, 0.8333, 0.4089], ["C", 0.5, 1.0, 0.4089], ["C", 0.6667, 0.3333, 0.4089], ["C", 0.8333, 0.6667, 0.4089], ["C", 0.8333, 0.1667, 0.4089], ["Si", 1.0, 0.5, 0.3687], ["Si", 0.1667, 0.8333, 0.3687], ["Si", 0.0, 0.0, 0.3687], ["Si", 0.1667, 0.3333, 0.3687], ["Si", 0.3333, 0.6667, 0.3687], ["Si", 0.3333, 0.1667, 0.3687], ["Si", 0.5, 0.5, 0.3687], ["Si", 0.6667, 0.8333, 0.3687], ["Si", 0.5, 1.0, 0.3687], ["Si", 0.6667, 0.3333, 0.3687], ["Si", 0.8333, 0.6667, 0.3687], ["Si", 0.8333, 0.1667, 0.3687], ["C", 0.1667, 0.6667, 0.3552], ["C", 0.3333, 0.0, 0.3552], ["C", 0.1667, 0.1667, 0.3552], ["C", 0.3333, 0.5, 0.3552], ["C", 0.5, 0.8333, 0.3552], ["C", 0.5, 0.3333, 0.3552], ["C", 0.6667, 0.6667, 0.3552], ["C", 0.8333, 0.0, 0.3552], ["C", 0.6667, 0.1667, 0.3552], ["C", 0.8333, 0.5, 0.3552], ["C", 0.0, 0.8333, 0.3552], ["C", 0.0, 0.3333, 0.3552], ["H", 0.1667, 0.6667, 0.3325], ["H", 0.3333, 0.0, 0.3325], ["H", 0.1667, 0.1667, 0.3325], ["H", 0.3333, 0.5, 0.3325], ["H", 0.5, 0.8333, 0.3325], ["H", 0.5, 0.3333, 0.3325], ["H", 0.6667, 0.6667, 0.3325], ["H", 0.8333, 0.0, 0.3325], ["H", 0.6667, 0.1667, 0.3325], ["H", 0.8333, 0.5, 0.3325], ["H", 0.0, 0.8333, 0.3325], ["H", 0.0, 0.3333, 0.3325], ["Si", 0.9972, 0.5011, 0.0005], ["Si", 0.1721, 0.8347, 0.0011], ["Si", 0.9984, 0.0009, 0.9996], ["Si", 0.1675, 0.337, 0.9967], ["Si", 0.3311, 0.6688, 0.0003], ["Si", 0.3409, 0.1715, 0.9998], ["Si", 0.5008, 0.5045, 0.9989], ["Si", 0.6755, 0.835, 0.9999], ["Si", 0.5072, 0.0031, 0.0004], ["Si", 0.6617, 0.3324, 0.0021], ["Si", 0.8364, 0.6633, 0.0008], ["Si", 0.8289, 0.1666, 0.0002], ["C", 0.1649, 0.6658, 0.0144], ["C", 0.3385, 0.0027, 0.013], ["C", 0.1688, 0.168, 0.0109], ["C", 0.333, 0.5025, 0.0124], ["C", 0.5041, 0.8333, 0.0123], ["C", 0.4993, 0.338, 0.0144], ["C", 0.6711, 0.6677, 0.0131], ["C", 0.835, 0.0031, 0.0139], ["C", 0.6668, 0.1688, 0.0147], ["C", 0.8316, 0.4976, 0.0143], ["C", 0.0023, 0.8343, 0.0126], ["C", 0.999, 0.3337, 0.0118], ["Si", 0.1662, 0.666, 0.054], ["Si", 0.3345, 0.0009, 0.0535], ["Si", 0.1672, 0.1673, 0.0526], ["Si", 0.333, 0.5001, 0.0529], ["Si", 0.501, 0.8331, 0.0532], ["Si", 0.4995, 0.3343, 0.0539], ["Si", 0.6672, 0.6666, 0.0535], ["Si", 0.8335, 0.0006, 0.0537], ["Si", 0.6666, 0.1669, 0.0542], ["Si", 0.8329, 0.4995, 0.0542], ["Si", 0.0003, 0.8336, 0.0534], ["Si", 0.0001, 0.3334, 0.0529], ["C", 0.1667, 0.5, 0.0668], ["C", 0.3333, 0.8333, 0.0668], ["C", 0.1667, 1.0, 0.0668], ["C", 0.3333, 0.3333, 0.0668], ["C", 0.5, 0.6667, 0.0668], ["C", 0.5, 0.1667, 0.0668], ["C", 0.6667, 0.5, 0.0668], ["C", 0.8333, 0.8333, 0.0668], ["C", 0.6667, 1.0, 0.0668], ["C", 0.8333, 0.3333, 0.0668], ["C", 0.0, 0.6667, 0.0668], ["C", 0.0, 0.1667, 0.0668], ["Si", 0.1667, 0.5, 0.1071], ["Si", 0.3333, 0.8333, 0.1071], ["Si", 0.1667, 1.0, 0.1071], ["Si", 0.3333, 0.3333, 0.1071], ["Si", 0.5, 0.6667, 0.1071], ["Si", 0.5, 0.1667, 0.1071], ["Si", 0.6667, 0.5, 0.1071], ["Si", 0.8333, 0.8333, 0.1071], ["Si", 0.6667, 1.0, 0.1071], ["Si", 0.8333, 0.3333, 0.1071], ["Si", 0.0, 0.6667, 0.1071], ["Si", 0.0, 0.1667, 0.1071], ["C", 0.1667, 0.6667, 0.1205], ["C", 0.3333, 0.0, 0.1205], ["C", 0.1667, 0.1667, 0.1205], ["C", 0.3333, 0.5, 0.1205], ["C", 0.5, 0.8333, 0.1205], ["C", 0.5, 0.3333, 0.1205], ["C", 0.6667, 0.6667, 0.1205], ["C", 0.8333, 0.0, 0.1205], ["C", 0.6667, 0.1667, 0.1205], ["C", 0.8333, 0.5, 0.1205], ["C", 0.0, 0.8333, 0.1205], ["C", 0.0, 0.3333, 0.1205], ["Si", 0.1667, 0.6667, 0.1607], ["Si", 0.3333, 0.0, 0.1607], ["Si", 0.1667, 0.1667, 0.1607], ["Si", 0.3333, 0.5, 0.1607], ["Si", 0.5, 0.8333, 0.1607], ["Si", 0.5, 0.3333, 0.1607], ["Si", 0.6667, 0.6667, 0.1607], ["Si", 0.8333, 0.0, 0.1607], ["Si", 0.6667, 0.1667, 0.1607], ["Si", 0.8333, 0.5, 0.1607], ["Si", 0.0, 0.8333, 0.1607], ["Si", 0.0, 0.3333, 0.1607], ["C", 1.0, 0.5, 0.1739], ["C", 0.1667, 0.8333, 0.1739], ["C", 0.0, 0.0, 0.1739], ["C", 0.1667, 0.3333, 0.1739], ["C", 0.3333, 0.6667, 0.1739], ["C", 0.3333, 0.1667, 0.1739], ["C", 0.5, 0.5, 0.1739], ["C", 0.6667, 0.8333, 0.1739], ["C", 0.5, 1.0, 0.1739], ["C", 0.6667, 0.3333, 0.1739], ["C", 0.8333, 0.6667, 0.1739], ["C", 0.8333, 0.1667, 0.1739], ["Si", 1.0, 0.5, 0.2142], ["Si", 0.1667, 0.8333, 0.2142], ["Si", 0.0, 0.0, 0.2142], ["Si", 0.1667, 0.3333, 0.2142], ["Si", 0.3333, 0.6667, 0.2142], ["Si", 0.3333, 0.1667, 0.2142], ["Si", 0.5, 0.5, 0.2142], ["Si", 0.6667, 0.8333, 0.2142], ["Si", 0.5, 1.0, 0.2142], ["Si", 0.6667, 0.3333, 0.2142], ["Si", 0.8333, 0.6667, 0.2142], ["Si", 0.8333, 0.1667, 0.2142], ["C", 0.1667, 0.6667, 0.2276], ["C", 0.3333, 0.0, 0.2276], ["C", 0.1667, 0.1667, 0.2276], ["C", 0.3333, 0.5, 0.2276], ["C", 0.5, 0.8333, 0.2276], ["C", 0.5, 0.3333, 0.2276], ["C", 0.6667, 0.6667, 0.2276], ["C", 0.8333, 0.0, 0.2276], ["C", 0.6667, 0.1667, 0.2276], ["C", 0.8333, 0.5, 0.2276], ["C", 0.0, 0.8333, 0.2276], ["C", 0.0, 0.3333, 0.2276], ["H", 0.1667, 0.6667, 0.2504], ["H", 0.3333, 0.0, 0.2504], ["H", 0.1667, 0.1667, 0.2504], ["H", 0.3333, 0.5, 0.2504], ["H", 0.5, 0.8333, 0.2504], ["H", 0.5, 0.3333, 0.2504], ["H", 0.6667, 0.6667, 0.2504], ["H", 0.8333, 0.0, 0.2504], ["H", 0.6667, 0.1667, 0.2504], ["H", 0.8333, 0.5, 0.2504], ["H", 0.0, 0.8333, 0.2504], ["H", 0.0, 0.3333, 0.2504], ["O", 0.2269, 0.2563, 0.6546], ["O", 0.5126, 0.0313, 0.7615], ["O", 0.3784, 0.1888, 0.9652], ["O", 0.8331, 0.1687, 0.6162], ["O", 0.082, 0.1757, 0.8296], ["O", 0.7868, 0.7463, 0.7891], ["B", 0.4058, 0.2995, 0.909], ["La", 0.2113, 0.7849, 0.8768], ["O", 0.8693, 0.5387, 0.8084], ["B", 0.3655, 0.3292, 0.7796], ["B", 0.9057, 0.4423, 0.9076], ["O", 0.9718, 0.5067, 0.6172], ["B", 0.1485, 0.1545, 0.8055], ["O", 0.4139, 0.0865, 0.7015], ["O", 0.9259, 0.5115, 0.7432], ["O", 0.5371, 0.401, 0.6563], ["B", 0.809, 0.7774, 0.8174], ["O", 0.1329, 0.1992, 0.8786], ["O", 0.7632, 0.2127, 0.7681], ["O", 0.9721, 0.9841, 0.965], ["B", 0.9429, 0.9978, 0.7237], ["O", 0.8749, 0.5457, 0.9229], ["O", 0.2276, 0.4127, 0.8512], ["B", 0.3942, 0.5499, 0.7839], ["O", 0.9681, 0.8244, 0.6566], ["O", 0.048, 0.4394, 0.6882], ["O", 0.56, 0.2561, 0.7749], ["O", 0.3001, 0.5282, 0.8054], ["O", 0.5068, 0.5153, 0.9648], ["B", 0.6216, 0.1739, 0.7699], ["O", 0.1898, 0.8286, 0.9667], ["La", 0.8622, 0.9374, 0.8746], ["O", 0.9819, 0.5155, 0.9653], ["O", 0.3336, 0.1862, 0.6171], ["O", 0.4726, 0.477, 0.7843], ["B", 0.5252, 0.9169, 0.7502], ["O", 0.7579, 0.6724, 0.6826], ["La", 0.3129, 0.071, 0.7493], ["O", 0.7878, 0.8859, 0.8278], ["O", 0.9513, 0.1159, 0.7339], ["O", 0.6608, 0.2708, 0.7108], ["B", 0.1494, 0.266, 0.8525], ["O", 0.6372, 0.0311, 0.8167], ["B", 0.8524, 0.1274, 0.6421], ["B", 0.642, 0.8901, 0.6422], ["O", 0.14, 0.3326, 0.6167], ["O", 0.4237, 0.9418, 0.8495], ["O", 0.2988, 0.2493, 0.8037], ["B", 0.3195, 0.6784, 0.7494], ["O", 0.4315, 0.5555, 0.6564], ["B", 0.1144, 0.2648, 0.6423], ["O", 0.649, 0.3307, 0.6185], ["B", 0.5881, 0.3151, 0.6451], ["O", 0.0892, 0.7678, 0.7465], ["B", 0.3283, 0.5202, 0.8339], ["B", 0.5488, 0.1947, 0.6938], ["O", 0.7973, 0.1496, 0.9656], ["B", 0.844, 0.899, 0.9506], ["La", 0.8744, 0.2855, 0.7228], ["B", 0.2455, 0.7557, 0.9518], ["O", 0.832, 0.8987, 0.7062], ["O", 0.2256, 0.7349, 0.9244], ["B", 0.0595, 0.6211, 0.7465], ["O", 0.0716, 0.0558, 0.7863], ["B", 0.6651, 0.0793, 0.9512], ["O", 0.0184, 0.9858, 0.6173], ["B", 0.9035, 0.5679, 0.9513], ["O", 0.5336, 0.0131, 0.9657], ["B", 0.4915, 0.4839, 0.6428], ["B", 0.5124, 0.2733, 0.953], ["B", 0.8992, 0.5691, 0.6291], ["La", 0.2299, 0.4943, 0.9218], ["B", 0.7638, 0.1676, 0.9032], ["O", 0.708, 0.8383, 0.965], ["O", 0.6628, 0.069, 0.9228], ["O", 0.8538, 0.7107, 0.7286], ["La", 0.8178, 0.0134, 0.7857], ["O", 0.6718, 0.8399, 0.6177], ["O", 0.1121, 0.9646, 0.8779], ["O", 0.4014, 0.4209, 0.9047], ["O", 0.3287, 0.2833, 0.7529], ["La", 0.7316, 0.512, 0.7723], ["O", 0.5106, 0.8022, 0.6556], ["B", 0.8692, 0.6905, 0.6648], ["O", 0.0464, 0.9526, 0.7311], ["O", 0.3465, 0.6578, 0.6193], ["La", 0.6473, 0.6018, 0.9243], ["O", 0.9826, 0.1964, 0.6558], ["O", 0.5248, 0.3152, 0.9252], ["O", 0.457, 0.6237, 0.8443], ["O", 0.1433, 0.8417, 0.6188], ["O", 0.1658, 0.3493, 0.9629], ["O", 0.8196, 0.1229, 0.8832], ["O", 0.3127, 0.6843, 0.9655], ["O", 0.6199, 0.7175, 0.8836], ["B", 0.4846, 0.6727, 0.8728], ["O", 0.1723, 0.5938, 0.7484], ["B", 0.928, 0.6346, 0.83], ["O", 0.0462, 0.6603, 0.8448], ["B", 0.5332, 0.9873, 0.8337], ["O", 0.2047, 0.7014, 0.6757], ["O", 0.4889, 0.9918, 0.6173], ["O", 0.3758, 0.6738, 0.8873], ["O", 0.6425, 0.9077, 0.7505], ["O", 0.7881, 0.3078, 0.9068], ["B", 0.4254, 0.6656, 0.6428], ["B", 0.0724, 0.9109, 0.6358], ["B", 0.1229, 0.5699, 0.6816], ["O", 0.8808, 0.5699, 0.6579], ["O", 0.5115, 0.5061, 0.6146], ["O", 0.1958, 0.0232, 0.6534], ["O", 0.8392, 0.6394, 0.6145], ["O", 0.8623, 0.7191, 0.8372], ["O", 0.7367, 0.0146, 0.6557], ["O", 0.4015, 0.6238, 0.7601], ["B", 0.8065, 0.7615, 0.7055], ["O", 0.8452, 0.6433, 0.9653], ["O", 0.037, 0.4865, 0.8976], ["La", 0.3648, 0.9355, 0.6585], ["O", 0.3185, 0.163, 0.8986], ["B", 0.2529, 0.1575, 0.6415], ["B", 0.9939, 0.8078, 0.7363], ["B", 0.1876, 0.1039, 0.8849], ["O", 0.8401, 0.8578, 0.9237], ["O", 0.387, 0.8157, 0.7391], ["O", 0.6429, 0.3245, 0.967], ["O", 0.572, 0.2051, 0.6629]]}, "structure_after_r2scan": {"lattice_angstrom": [[9.228, 5.328, 0.0], [-9.228, 5.328, 0.0], [0.0, 0.0, 47.016]], "sites_fractional": [["Si", 0.9939, 0.499, 0.5825], ["Si", 0.1624, 0.8343, 0.5839], ["Si", 0.0011, 0.9948, 0.5831], ["Si", 0.1608, 0.3318, 0.5825], ["Si", 0.3353, 0.6644, 0.5841], ["Si", 0.3314, 0.1687, 0.5824], ["Si", 0.5003, 0.4989, 0.5809], ["Si", 0.6674, 0.8342, 0.5827], ["Si", 0.4975, 0.9978, 0.5834], ["Si", 0.6613, 0.3302, 0.5833], ["Si", 0.8321, 0.6611, 0.5805], ["Si", 0.8315, 0.1661, 0.582], ["C", 0.1673, 0.667, 0.5717], ["C", 0.3305, 0.9999, 0.5702], ["C", 0.1637, 0.166, 0.5697], ["C", 0.3308, 0.4976, 0.5698], ["C", 0.499, 0.8311, 0.5699], ["C", 0.4981, 0.3315, 0.5689], ["C", 0.6672, 0.6677, 0.5692], ["C", 0.8351, 0.9997, 0.5701], ["C", 0.6643, 0.1654, 0.5699], ["C", 0.8278, 0.4937, 0.5681], ["C", 0.9979, 0.83, 0.5686], ["C", 0.9971, 0.3344, 0.5693], ["Si", 0.1672, 0.6671, 0.5301], ["Si", 0.3326, 0.9999, 0.5298], ["Si", 0.166, 0.1665, 0.5294], ["Si", 0.3325, 0.4996, 0.5294], ["Si", 0.4996, 0.8327, 0.5296], ["Si", 0.4998, 0.3325, 0.529], ["Si", 0.667, 0.6673, 0.5291], ["Si", 0.8339, 0.9998, 0.5295], ["Si", 0.6661, 0.1667, 0.5296], ["Si", 0.8319, 0.498, 0.5288], ["Si", 1.0, 0.833, 0.529], ["Si", 0.9992, 0.3337, 0.5292], ["C", 0.1667, 0.5, 0.516], ["C", 0.3333, 0.8333, 0.516], ["C", 0.1667, 1.0, 0.516], ["C", 0.3333, 0.3333, 0.516], ["C", 0.5, 0.6667, 0.516], ["C", 0.5, 0.1667, 0.516], ["C", 0.6667, 0.5, 0.516], ["C", 0.8333, 0.8333, 0.516], ["C", 0.6667, 1.0, 0.516], ["C", 0.8333, 0.3333, 0.516], ["C", 0.0, 0.6667, 0.516], ["C", 0.0, 0.1667, 0.516], ["Si", 0.1667, 0.5, 0.4758], ["Si", 0.3333, 0.8333, 0.4758], ["Si", 0.1667, 1.0, 0.4758], ["Si", 0.3333, 0.3333, 0.4758], ["Si", 0.5, 0.6667, 0.4758], ["Si", 0.5, 0.1667, 0.4758], ["Si", 0.6667, 0.5, 0.4758], ["Si", 0.8333, 0.8333, 0.4758], ["Si", 0.6667, 1.0, 0.4758], ["Si", 0.8333, 0.3333, 0.4758], ["Si", 0.0, 0.6667, 0.4758], ["Si", 0.0, 0.1667, 0.4758], ["C", 0.1667, 0.6667, 0.4623], ["C", 0.3333, 0.0, 0.4623], ["C", 0.1667, 0.1667, 0.4623], ["C", 0.3333, 0.5, 0.4623], ["C", 0.5, 0.8333, 0.4623], ["C", 0.5, 0.3333, 0.4623], ["C", 0.6667, 0.6667, 0.4623], ["C", 0.8333, 0.0, 0.4623], ["C", 0.6667, 0.1667, 0.4623], ["C", 0.8333, 0.5, 0.4623], ["C", 0.0, 0.8333, 0.4623], ["C", 0.0, 0.3333, 0.4623], ["Si", 0.1667, 0.6667, 0.4222], ["Si", 0.3333, 0.0, 0.4222], ["Si", 0.1667, 0.1667, 0.4222], ["Si", 0.3333, 0.5, 0.4222], ["Si", 0.5, 0.8333, 0.4222], ["Si", 0.5, 0.3333, 0.4222], ["Si", 0.6667, 0.6667, 0.4222], ["Si", 0.8333, 0.0, 0.4222], ["Si", 0.6667, 0.1667, 0.4222], ["Si", 0.8333, 0.5, 0.4222], ["Si", 0.0, 0.8333, 0.4222], ["Si", 0.0, 0.3333, 0.4222], ["C", 1.0, 0.5, 0.4089], ["C", 0.1667, 0.8333, 0.4089], ["C", 0.0, 0.0, 0.4089], ["C", 0.1667, 0.3333, 0.4089], ["C", 0.3333, 0.6667, 0.4089], ["C", 0.3333, 0.1667, 0.4089], ["C", 0.5, 0.5, 0.4089], ["C", 0.6667, 0.8333, 0.4089], ["C", 0.5, 1.0, 0.4089], ["C", 0.6667, 0.3333, 0.4089], ["C", 0.8333, 0.6667, 0.4089], ["C", 0.8333, 0.1667, 0.4089], ["Si", 1.0, 0.5, 0.3687], ["Si", 0.1667, 0.8333, 0.3687], ["Si", 0.0, 0.0, 0.3687], ["Si", 0.1667, 0.3333, 0.3687], ["Si", 0.3333, 0.6667, 0.3687], ["Si", 0.3333, 0.1667, 0.3687], ["Si", 0.5, 0.5, 0.3687], ["Si", 0.6667, 0.8333, 0.3687], ["Si", 0.5, 1.0, 0.3687], ["Si", 0.6667, 0.3333, 0.3687], ["Si", 0.8333, 0.6667, 0.3687], ["Si", 0.8333, 0.1667, 0.3687], ["C", 0.1667, 0.6667, 0.3552], ["C", 0.3333, 0.0, 0.3552], ["C", 0.1667, 0.1667, 0.3552], ["C", 0.3333, 0.5, 0.3552], ["C", 0.5, 0.8333, 0.3552], ["C", 0.5, 0.3333, 0.3552], ["C", 0.6667, 0.6667, 0.3552], ["C", 0.8333, 0.0, 0.3552], ["C", 0.6667, 0.1667, 0.3552], ["C", 0.8333, 0.5, 0.3552], ["C", 0.0, 0.8333, 0.3552], ["C", 0.0, 0.3333, 0.3552], ["H", 0.1667, 0.6667, 0.3325], ["H", 0.3333, 0.0, 0.3325], ["H", 0.1667, 0.1667, 0.3325], ["H", 0.3333, 0.5, 0.3325], ["H", 0.5, 0.8333, 0.3325], ["H", 0.5, 0.3333, 0.3325], ["H", 0.6667, 0.6667, 0.3325], ["H", 0.8333, 0.0, 0.3325], ["H", 0.6667, 0.1667, 0.3325], ["H", 0.8333, 0.5, 0.3325], ["H", 0.0, 0.8333, 0.3325], ["H", 0.0, 0.3333, 0.3325], ["Si", 0.9971, 0.5007, 0.0008], ["Si", 0.1712, 0.8342, 0.001], ["Si", 0.9988, 0.0013, 1.0], ["Si", 0.1676, 0.3375, 0.9965], ["Si", 0.3306, 0.6686, 0.0002], ["Si", 0.3402, 0.1711, 0.9998], ["Si", 0.5004, 0.5041, 0.9992], ["Si", 0.6754, 0.8342, 0.0], ["Si", 0.5051, 0.0018, 0.0009], ["Si", 0.6612, 0.3316, 0.0023], ["Si", 0.8359, 0.663, 0.0011], ["Si", 0.8274, 0.1651, 0.0], ["C", 0.1647, 0.6657, 0.0144], ["C", 0.3369, 0.0021, 0.0132], ["C", 0.1689, 0.1685, 0.011], ["C", 0.3328, 0.5026, 0.0124], ["C", 0.5037, 0.8325, 0.0124], ["C", 0.4989, 0.3374, 0.0145], ["C", 0.6706, 0.6671, 0.0133], ["C", 0.8346, 0.0029, 0.014], ["C", 0.6661, 0.1681, 0.0148], ["C", 0.831, 0.4969, 0.0145], ["C", 0.0022, 0.8342, 0.0127], ["C", 0.9982, 0.3327, 0.0116], ["Si", 0.1661, 0.6659, 0.0539], ["Si", 0.3342, 0.0007, 0.0535], ["Si", 0.1673, 0.1675, 0.0525], ["Si", 0.3329, 0.5002, 0.0528], ["Si", 0.5009, 0.8328, 0.0532], ["Si", 0.4994, 0.3343, 0.0539], ["Si", 0.6672, 0.6665, 0.0535], ["Si", 0.8334, 0.0006, 0.0537], ["Si", 0.6666, 0.1669, 0.0542], ["Si", 0.8326, 0.4991, 0.0542], ["Si", 0.0003, 0.8335, 0.0534], ["Si", 0.9997, 0.333, 0.0527], ["C", 0.1667, 0.5, 0.0668], ["C", 0.3333, 0.8333, 0.0668], ["C", 0.1667, 1.0, 0.0668], ["C", 0.3333, 0.3333, 0.0668], ["C", 0.5, 0.6667, 0.0668], ["C", 0.5, 0.1667, 0.0668], ["C", 0.6667, 0.5, 0.0668], ["C", 0.8333, 0.8333, 0.0668], ["C", 0.6667, 1.0, 0.0668], ["C", 0.8333, 0.3333, 0.0668], ["C", 0.0, 0.6667, 0.0668], ["C", 0.0, 0.1667, 0.0668], ["Si", 0.1667, 0.5, 0.1071], ["Si", 0.3333, 0.8333, 0.1071], ["Si", 0.1667, 1.0, 0.1071], ["Si", 0.3333, 0.3333, 0.1071], ["Si", 0.5, 0.6667, 0.1071], ["Si", 0.5, 0.1667, 0.1071], ["Si", 0.6667, 0.5, 0.1071], ["Si", 0.8333, 0.8333, 0.1071], ["Si", 0.6667, 1.0, 0.1071], ["Si", 0.8333, 0.3333, 0.1071], ["Si", 0.0, 0.6667, 0.1071], ["Si", 0.0, 0.1667, 0.1071], ["C", 0.1667, 0.6667, 0.1205], ["C", 0.3333, 0.0, 0.1205], ["C", 0.1667, 0.1667, 0.1205], ["C", 0.3333, 0.5, 0.1205], ["C", 0.5, 0.8333, 0.1205], ["C", 0.5, 0.3333, 0.1205], ["C", 0.6667, 0.6667, 0.1205], ["C", 0.8333, 0.0, 0.1205], ["C", 0.6667, 0.1667, 0.1205], ["C", 0.8333, 0.5, 0.1205], ["C", 0.0, 0.8333, 0.1205], ["C", 0.0, 0.3333, 0.1205], ["Si", 0.1667, 0.6667, 0.1607], ["Si", 0.3333, 0.0, 0.1607], ["Si", 0.1667, 0.1667, 0.1607], ["Si", 0.3333, 0.5, 0.1607], ["Si", 0.5, 0.8333, 0.1607], ["Si", 0.5, 0.3333, 0.1607], ["Si", 0.6667, 0.6667, 0.1607], ["Si", 0.8333, 0.0, 0.1607], ["Si", 0.6667, 0.1667, 0.1607], ["Si", 0.8333, 0.5, 0.1607], ["Si", 0.0, 0.8333, 0.1607], ["Si", 0.0, 0.3333, 0.1607], ["C", 1.0, 0.5, 0.1739], ["C", 0.1667, 0.8333, 0.1739], ["C", 0.0, 0.0, 0.1739], ["C", 0.1667, 0.3333, 0.1739], ["C", 0.3333, 0.6667, 0.1739], ["C", 0.3333, 0.1667, 0.1739], ["C", 0.5, 0.5, 0.1739], ["C", 0.6667, 0.8333, 0.1739], ["C", 0.5, 1.0, 0.1739], ["C", 0.6667, 0.3333, 0.1739], ["C", 0.8333, 0.6667, 0.1739], ["C", 0.8333, 0.1667, 0.1739], ["Si", 1.0, 0.5, 0.2142], ["Si", 0.1667, 0.8333, 0.2142], ["Si", 0.0, 0.0, 0.2142], ["Si", 0.1667, 0.3333, 0.2142], ["Si", 0.3333, 0.6667, 0.2142], ["Si", 0.3333, 0.1667, 0.2142], ["Si", 0.5, 0.5, 0.2142], ["Si", 0.6667, 0.8333, 0.2142], ["Si", 0.5, 1.0, 0.2142], ["Si", 0.6667, 0.3333, 0.2142], ["Si", 0.8333, 0.6667, 0.2142], ["Si", 0.8333, 0.1667, 0.2142], ["C", 0.1667, 0.6667, 0.2276], ["C", 0.3333, 0.0, 0.2276], ["C", 0.1667, 0.1667, 0.2276], ["C", 0.3333, 0.5, 0.2276], ["C", 0.5, 0.8333, 0.2276], ["C", 0.5, 0.3333, 0.2276], ["C", 0.6667, 0.6667, 0.2276], ["C", 0.8333, 0.0, 0.2276], ["C", 0.6667, 0.1667, 0.2276], ["C", 0.8333, 0.5, 0.2276], ["C", 0.0, 0.8333, 0.2276], ["C", 0.0, 0.3333, 0.2276], ["H", 0.1667, 0.6667, 0.2504], ["H", 0.3333, 0.0, 0.2504], ["H", 0.1667, 0.1667, 0.2504], ["H", 0.3333, 0.5, 0.2504], ["H", 0.5, 0.8333, 0.2504], ["H", 0.5, 0.3333, 0.2504], ["H", 0.6667, 0.6667, 0.2504], ["H", 0.8333, 0.0, 0.2504], ["H", 0.6667, 0.1667, 0.2504], ["H", 0.8333, 0.5, 0.2504], ["H", 0.0, 0.8333, 0.2504], ["H", 0.0, 0.3333, 0.2504], ["O", 0.2269, 0.2558, 0.6548], ["O", 0.5673, 0.077, 0.7733], ["O", 0.3778, 0.1886, 0.9652], ["O", 0.8324, 0.167, 0.6164], ["O", 0.1458, 0.2026, 0.8227], ["O", 0.8856, 0.7988, 0.7862], ["B", 0.4155, 0.3044, 0.9074], ["La", 0.2924, 0.851, 0.8788], ["O", 0.0264, 0.6142, 0.7997], ["B", 0.4613, 0.3558, 0.7806], ["B", 0.8942, 0.4284, 0.9096], ["O", 0.9717, 0.5055, 0.6173], ["B", 0.2348, 0.1861, 0.8026], ["O", 0.4338, 0.0714, 0.7016], ["O", 0.9716, 0.5213, 0.7413], ["O", 0.5385, 0.3986, 0.6565], ["B", 0.8988, 0.8058, 0.8152], ["O", 0.149, 0.202, 0.8729], ["O", 0.8257, 0.2296, 0.7707], ["O", 0.9743, 0.9876, 0.9655], ["B", 0.9696, 0.9999, 0.7249], ["O", 0.8658, 0.5351, 0.9239], ["O", 0.2595, 0.4273, 0.8492], ["B", 0.4496, 0.5666, 0.7823], ["O", 0.9722, 0.8228, 0.657], ["O", 0.091, 0.439, 0.689], ["O", 0.6741, 0.315, 0.7914], ["O", 0.3485, 0.5337, 0.8032], ["O", 0.5081, 0.5153, 0.9651], ["B", 0.6961, 0.2133, 0.7798], ["O", 0.1888, 0.828, 0.9666], ["La", 0.8766, 0.9439, 0.8772], ["O", 0.9816, 0.5154, 0.9657], ["O", 0.3351, 0.1873, 0.6173], ["O", 0.5431, 0.5105, 0.7829], ["B", 0.5639, 0.9473, 0.7666], ["O", 0.7654, 0.6767, 0.684], ["La", 0.3434, 0.0587, 0.751], ["O", 0.8813, 0.9081, 0.8291], ["O", 0.9838, 0.1195, 0.736], ["O", 0.6854, 0.2475, 0.709], ["B", 0.1868, 0.2811, 0.8479], ["O", 0.7481, 0.0808, 0.8257], ["B", 0.8532, 0.1258, 0.6421], ["B", 0.6432, 0.8877, 0.6421], ["O", 0.1407, 0.3327, 0.617], ["O", 0.5191, 0.0045, 0.8535], ["O", 0.3817, 0.285, 0.8048], ["B", 0.3626, 0.7016, 0.7547], ["O", 0.433, 0.5536, 0.6563], ["B", 0.1154, 0.2661, 0.6427], ["O", 0.6524, 0.3325, 0.6185], ["B", 0.5917, 0.3145, 0.6451], ["O", 0.1264, 0.7782, 0.744], ["B", 0.3622, 0.5367, 0.8322], ["B", 0.5672, 0.1814, 0.6931], ["O", 0.7909, 0.1442, 0.9655], ["B", 0.8476, 0.8981, 0.9513], ["La", 0.9039, 0.287, 0.7232], ["B", 0.2458, 0.7572, 0.9515], ["O", 0.8473, 0.8993, 0.7101], ["O", 0.231, 0.7413, 0.9237], ["B", 0.1037, 0.6337, 0.745], ["O", 0.174, 0.0847, 0.7828], ["B", 0.6574, 0.0736, 0.9517], ["O", 0.0191, 0.9853, 0.6177], ["B", 0.9009, 0.5644, 0.9519], ["O", 0.5271, 0.0093, 0.9662], ["B", 0.4932, 0.4818, 0.6429], ["B", 0.5117, 0.2734, 0.9531], ["B", 0.8985, 0.5671, 0.6292], ["La", 0.2337, 0.4989, 0.9221], ["B", 0.7575, 0.1619, 0.9046], ["O", 0.7103, 0.837, 0.9651], ["O", 0.6499, 0.0616, 0.9231], ["O", 0.8877, 0.7135, 0.7271], ["La", 0.8949, 0.0488, 0.7894], ["O", 0.6719, 0.8367, 0.6177], ["O", 0.1246, 0.9682, 0.8796], ["O", 0.4056, 0.4235, 0.9046], ["O", 0.4468, 0.2956, 0.7551], ["La", 0.8171, 0.5504, 0.7772], ["O", 0.5125, 0.7999, 0.6556], ["B", 0.8717, 0.6893, 0.6653], ["O", 0.0768, 0.958, 0.7293], ["O", 0.3457, 0.6565, 0.6196], ["La", 0.6507, 0.6024, 0.9255], ["O", 0.9828, 0.1972, 0.656], ["O", 0.5258, 0.3151, 0.9254], ["O", 0.4793, 0.6496, 0.8441], ["O", 0.1454, 0.8417, 0.619], ["O", 0.1686, 0.3524, 0.9628], ["O", 0.8302, 0.1218, 0.8878], ["O", 0.3116, 0.6847, 0.9653], ["O", 0.6382, 0.7212, 0.8835], ["B", 0.5044, 0.6863, 0.8731], ["O", 0.2216, 0.6154, 0.747], ["B", 0.0404, 0.6825, 0.8246], ["O", 0.1515, 0.73, 0.8432], ["B", 0.6352, 0.0461, 0.8398], ["O", 0.2129, 0.7042, 0.678], ["O", 0.4936, 0.9905, 0.6173], ["O", 0.4009, 0.6917, 0.8887], ["O", 0.6695, 0.9195, 0.7683], ["O", 0.7712, 0.2983, 0.9064], ["B", 0.427, 0.6638, 0.6427], ["B", 0.0739, 0.9108, 0.636], ["B", 0.1496, 0.5705, 0.6831], ["O", 0.8791, 0.567, 0.6579], ["O", 0.5144, 0.5056, 0.6148], ["O", 0.1981, 0.0239, 0.6536], ["O", 0.8404, 0.6395, 0.6147], ["O", 0.9235, 0.7103, 0.831], ["O", 0.7397, 0.0108, 0.6558], ["O", 0.4459, 0.6388, 0.7589], ["B", 0.8255, 0.7636, 0.7069], ["O", 0.8447, 0.6424, 0.9656], ["O", 0.0261, 0.4606, 0.9025], ["La", 0.3651, 0.9335, 0.6574], ["O", 0.3397, 0.1734, 0.8937], ["B", 0.2542, 0.158, 0.6417], ["B", 0.027, 0.8135, 0.7341], ["B", 0.2031, 0.1106, 0.8818], ["O", 0.8471, 0.8539, 0.9248], ["O", 0.42, 0.8487, 0.757], ["O", 0.6421, 0.3235, 0.9673], ["O", 0.578, 0.2047, 0.6625]]}, "definitions": "The barrier for holes is the channel's valence edge less the insulator's, and that for electrons is the insulator's conduction edge less the channel's. By our own rule, the glass's valence edge passes over one filled level for every 20 anions, which in oxides usually puts it 0.2 to 0.7 eV under the highest, and with nitrogen can put it further. Its conduction edge passes over up to as many empty levels that are spread over fewer than ten atoms.", "run_times": ["r²SCAN and HSE06 on the channel's crystal (8 atoms): 8 s on 16 vCPUs (Intel Xeon).", "melt, quench and vibrations of the glass with PET-MAD, 6 runs (125 atoms): 1,100 to 3,054 s each on 4 vCPUs (AMD EPYC, Intel Xeon).", "r²SCAN relaxation of the glass in the DFT code, 6 runs (125 atoms): 341 to 1,145 s each on 16 vCPUs (AMD EPYC, Intel Xeon).", "levels of the glass in the DFT code, once with HSE06 and twice with dielectric-dependent PBE0, 6 runs (125 atoms): 296 to 749 s each on 16 vCPUs (AMD EPYC, Intel Xeon).", "melt and quench of the insulator on the channel with PET-MAD, 10 runs (295 atoms): 1,241 to 2,439 s each on 16 vCPUs (AMD EPYC).", "r²SCAN relaxation of the stack in the DFT code, 10 runs (391 atoms): 272 to 603 s each on 16 vCPUs (AMD EPYC, Intel Xeon)."]}